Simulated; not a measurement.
{"formula": "Co2Si(P2O7)2", "space_group": "C2/c", "property": "dielectric response", "method": {"name": "r²SCAN+U (U = 2.3 eV on Co) finite displacements for the vibrations and the Born charges, by forces and Berry phases, and HSE06 perturbation theory for the electronic permittivity, at 0 K, in its magnetic order", "program": "dft", "known_error": "In our tests of this method on magnetic insulators in which HSE06 gave a value, most of them with a U, the electronic permittivity was typically 5% from the measured one (12 crystals, whose mean errors reached 10%), and the static one typically 7% (15, many measured at room temperature, whose mean errors reached 21%)."}, "notes": ["Perturbation theory here doesn't take r²SCAN with spin, so the electronic permittivity is HSE06's, on the same structure.", "The indices and the reflectance, at normal incidence, hold well below the gap and above the vibrations, and the polarisability is by Clausius and Mossotti's relation. A single permittivity is a mean over directions, and the single index and the reflectance follow from the mean electronic permittivity. The principal indices are listed lowest first, and the birefringence is their spread.", "Tensors have x along a and y in the plane of a and b, and a Born tensor is that of the atom at its site's listed position, with a row for each direction of the field. An element's sites are numbered in the structure's order.", "The listed frequencies are harmonic, at Γ and transverse, with each degenerate set given once. Stability away from Γ wasn't calculated.", "The remaining notes are on the crystal's structure and ground state.", "In our tests on oxides, the gap in r²SCAN with a U missed measured ones by 0.5 eV on average, and was about as often too wide as too narrow.", "r²SCAN+U can choose the wrong magnetic order, or give one to a crystal that really has none."], "values": {"static_permittivity": 6.07, "electronic_permittivity": 2.63, "ionic_permittivity": 3.44, "refractive_index": 1.62, "principal_refractive_indices": [1.61, 1.625, 1.632], "birefringence": 0.021, "reflectance_below_the_gap": 0.056, "electronic_polarisability_Å3_per_formula_unit": 21.1, "static_permittivity_tensor": [[5.37, 0, -0.71], [0, 5.48, 0], [-0.71, 0, 7.36]], "electronic_permittivity_tensor": [[2.6, 0, -0.01], [0, 2.66, 0], [-0.01, 0, 2.64]], "born_charges_e": [{"site": "Co", "mean": 2.3, "tensor": [[2.16, 0, -0.06], [-0.35, 2.48, -0.09], [-0.18, 0.08, 2.26]]}, {"site": "Si", "mean": 3.89, "tensor": [[4.64, 0, -0.01], [0, 3.35, 0], [0.48, 0, 3.69]]}, {"site": "P1", "mean": 3.72, "tensor": [[3.74, 0.12, -0.49], [0.29, 3.56, -0.04], [-0.05, 0.17, 3.86]]}, {"site": "P2", "mean": 3.78, "tensor": [[3.55, 0.42, 0.39], [-0.12, 3.83, 0.1], [0, 0.14, 3.97]]}, {"site": "O1", "mean": -1.82, "tensor": [[-2.83, -0.58, 0.83], [-0.53, -1.22, 0.3], [0.69, 0.3, -1.41]]}, {"site": "O2", "mean": -1.92, "tensor": [[-2.08, -0.85, -1.04], [-0.7, -1.61, -0.75], [-1.08, -0.88, -2.06]]}, {"site": "O3", "mean": -1.76, "tensor": [[-1.22, 0.12, 0.53], [0.15, -1.24, -0.62], [0.55, -0.68, -2.82]]}, {"site": "O4", "mean": -1.5, "tensor": [[-1.34, 0.54, 0.09], [0.56, -2.11, -0.08], [0.04, -0.03, -1.05]]}, {"site": "O5", "mean": -1.55, "tensor": [[-1.38, -0.61, 0.14], [-0.44, -1.99, 0.4], [0.17, 0.44, -1.29]]}, {"site": "O6", "mean": -1.59, "tensor": [[-1.42, 0.42, -0.2], [0.4, -1.58, 0.04], [-0.31, 0.06, -1.76]]}, {"site": "O7", "mean": -1.61, "tensor": [[-1.5, -0.56, -0.19], [-0.6, -1.79, -0.2], [-0.06, -0.12, -1.55]]}], "infrared_active_frequencies_cm-1": [86, 100, 108, 114, 130, 138, 141, 163, 176, 180, 188, 209, 219, 220, 229, 239, 257, 274, 277, 296, 300, 319, 319, 360, 374, 378, 403, 422, 434, 455, 464, 468, 502, 510, 516, 533, 534, 550, 576, 578, 612, 706, 709, 746, 793, 798, 969, 1039, 1039, 1065, 1075, 1095, 1131, 1153, 1188, 1188, 1199, 1210, 1221, 1259], "permittivity_that_each_adds": [0.01, 0.0, 0.0, 0.47, 0.08, 0.01, 0.15, 0.05, 0.01, 0.02, 0.12, 0.06, 0.3, 0.09, 0.02, 0.0, 0.09, 0.02, 0.07, 0.0, 0.06, 0.0, 0.04, 0.04, 0.0, 0.05, 0.01, 0.12, 0.01, 0.14, 0.07, 0.2, 0.2, 0.0, 0.03, 0.0, 0.0, 0.06, 0.06, 0.0, 0.01, 0.01, 0.0, 0.01, 0.02, 0.0, 0.21, 0.03, 0.01, 0.01, 0.17, 0.02, 0.02, 0.05, 0.04, 0.05, 0.0, 0.02, 0.06, 0.0], "other_optical_frequencies_cm-1": [53, 92, 104, 104, 112, 117, 142, 148, 158, 160, 164, 173, 177, 188, 200, 202, 209, 214, 233, 255, 255, 257, 288, 297, 328, 339, 361, 365, 386, 405, 418, 441, 449, 465, 466, 488, 501, 514, 539, 543, 558, 564, 574, 664, 729, 744, 744, 751, 792, 971, 973, 1042, 1054, 1105, 1116, 1138, 1154, 1190, 1192, 1199, 1204, 1231, 1269], "highest_polar_longitudinal_frequency_cm-1": 1314}, "structure": {"cell": {"a": 16.95, "b": 4.956, "c": 12.269, "beta": 103.25}, "sites": [["Co", "8f", 0.2466, 0.1489, 0.1305], ["Si", "4e", 0, 0.8418, 0.25], ["P", "8f", 0.1249, 0.3658, 0.6339], ["P", "8f", 0.1359, 0.1682, 0.414], ["O", "8f", 0.0445, 0.3488, 0.6762], ["O", "8f", 0.0644, 0.0321, 0.33], ["O", "8f", 0.094, 0.2194, 0.516], ["O", "8f", 0.1426, 0.3449, 0.1179], ["O", "8f", 0.1538, 0.4311, 0.3663], ["O", "8f", 0.1924, 0.1962, 0.7039], ["O", "8f", 0.2048, 0.0269, 0.953]], "relaxed_in": "r²SCAN+U (U = 2.3 eV on Co)", "starting_structure": "a measured one from the Crystallography Open Database"}, "ground_state": {"method": "r²SCAN+U", "program": "dft", "energy_above_hull_meV_per_atom": 0, "magnetic_order": "antiferromagnetic"}, "notes_on_the_results": {"notes": ["Of the 3.44 that the ions add to the mean permittivity, 0.47 comes from the vibration at 114 cm⁻¹ (kinetic energy 56% Co and 36% O) and 0.30 from that at 219 cm⁻¹ (54% O and 38% Co). The polar vibrations' mean frequency, weighted by what each adds and taken over inverse squares, is 213 cm⁻¹.", "The lowest optical vibration's kinetic energy is 60% O, 22% Co and 16% P, and the highest one's 78% O and 21% P.", "The structure's symmetry forbids piezoelectricity.", "For comparison, the crystal was relaxed again and calculated wholly in PBEsol, with a U of 3.32 eV on Co. Its volume there is 0.4% larger. Its gap on the k-mesh is then 3.11 eV. That gives a mean electronic permittivity of 2.90 and a static one of 6.64, with the lowest vibration at 52 cm⁻¹. That relaxation, and any run in PBEsol with phonons or Berry phases, count in this record's times, but not in its values."]}, "run_times": {"this_property": ["r²SCAN+U finite-difference Γ-point phonons with their ground state (42 atoms, 25 k-points, spin-polarised): 4.5 h on 16 vCPUs (AMD EPYC).", "r²SCAN+U single point with Berry-phase polarisation, 64 runs (42 atoms, 50 k-points, spin-polarised): 4.3 to 7.3 min each on 16 vCPUs (AMD EPYC), summing to 6.7 h.", "HSE06 single point (42 atoms, 9 k-points, spin-polarised): 13 min on 16 vCPUs (AMD EPYC).", "HSE06 DFPT permittivity and Born charges with their ground state (42 atoms, 9 k-points, spin-polarised): 46 min on 32 vCPUs (AMD EPYC).", "PBEsol+U single point, 3 runs (42 atoms, spin-polarised): from 18 s (25 k-points) to 59 s (96 k-points) on 16 vCPUs (AMD EPYC), summing to 98 s.", "PBEsol+U search for the lowest filling of the orbitals (42 atoms, 9 k-points, spin-polarised, light settings): 2.1 min on 4 vCPUs (AMD EPYC).", "PBEsol+U relaxation (42 atoms, 25 k-points, spin-polarised, 8 steps): 39 s on 16 vCPUs (AMD EPYC).", "PBEsol+U single point with band energies, 2 runs (42 atoms, 96 k-points, spin-polarised): 92 s (bands at 91 k-points) and 1.8 min (bands at 107 k-points) on 16 vCPUs (AMD EPYC).", "PBEsol+U DFPT Γ-point phonons, permittivity and Born charges with their ground state (42 atoms, 25 k-points, spin-polarised): 3.4 h on 16 vCPUs (AMD EPYC).", "Together these used 263 vCPU-hours."]}}